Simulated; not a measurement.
{"formula": "Mg2In", "space_group": "Pmmn", "property": "plasma frequency and Fermi velocity", "method": {"name": "r²SCAN", "program": "The DFT code and BoltzTraP2 26.3.1", "known_error": "In our tests on 28 metals, its plasma frequencies missed the measured ones by 13% in the median and were mostly too high, most of all in the magnets Fe and FeSn, at 1.7 and 2.6 times the measured."}, "notes": ["BoltzTraP2 interpolated the bands from 665 irreducible k-points. The sums over the Fermi surface are at 300 K, without spin–orbit coupling. The plasma frequency is Drude's, unscreened. All electrons are taken to have one mean free path λ, which isn't calculated. Correlations that make electrons heavier are left out."], "values": {"plasma_frequency_eV": 6.72, "rms_fermi_velocity_1e5_m_per_s": 11.2, "resistivity_times_mean_free_path_1e-16_ohm_m2": 13.1, "lowest_plasma_frequency_eV": 5.66, "highest_plasma_frequency_eV": 7.42, "resistivity_times_mean_free_path_along_best_axis_1e-16_ohm_m2": 11.4, "resistivity_times_mean_free_path_along_worst_axis_1e-16_ohm_m2": 17.4}, "structure": {"origin_choice": 2, "cell": {"a": 3.351, "b": 4.888, "c": 8.301}, "sites": [["Mg", "2a", 0.25, 0.25, 0.1137], ["Mg", "2b", 0.25, 0.75, 0.5505], ["In", "2a", 0.25, 0.25, 0.7602]], "relaxed_in": "r²SCAN", "starting_structure": "a calculated one from the Alexandria database"}, "ground_state": {"method": "r²SCAN", "program": "dft", "energy_above_hull_meV_per_atom": 9, "magnetic_order": "none"}, "notes_on_the_results": {"notes": ["The plasma frequency is 7.42 eV along a, 6.96 along b and 5.66 along c, with a root mean square of 6.72. On their own k-mesh, these sums have 0.31 states per eV and atom at the Fermi level.", "The resistivity times λ is 11.4 × 10⁻¹⁶ Ω m² along a, 12.0 along b and 17.4 along c, with a harmonic mean of 13.1.", "The remaining notes are on the crystal's structure and ground state.", "The crystal lies 9 meV per atom above another structure of this formula, one from the Materials Project in space group P-62m."]}, "run_times": {"this_property": ["r²SCAN single point with band energies (6 atoms, 324 k-points, bands at 108 k-points): 10 s on 4 vCPUs (AMD EPYC).", "r²SCAN single point with band energies, 4 runs (6 atoms, 324 k-points): from 6 s (bands at 320 k-points) to 9 s (bands at 665 k-points) on 16 vCPUs (AMD EPYC), summing to 28 s.", "BoltzTraP2, band interpolation and Boltzmann transport, 3 runs (6 atoms): from 11 s (5 bands, 264 irreducible k-points) to 14 s (5 bands, 108 irreducible k-points) on 4 vCPUs (Intel Xeon), summing to 38 s.", "Together these used 11 vCPU-minutes."]}}